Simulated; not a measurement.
{"formula": "MnO(SO4)", "space_group": "C2/c", "property": "band gap", "method": {"name": "HSE06, without phonons or spin–orbit coupling", "program": "dft", "known_error": "In our tests on 44 magnetic insulators of 3d metals, HSE06 missed the measured gap, mostly an edge of absorption, by 0.7 eV on average, and was usually too wide."}, "notes": ["Whether the gap is direct is judged in the zone of the magnetic cell, which is twice as large as the crystal's primitive cell and folds its bands.", "The remaining notes are on the crystal's structure and ground state.", "r²SCAN+U can choose the wrong magnetic order, or give one to a crystal that really has none."], "values": {"band_gap_eV": 2.16, "gap_type": "indirect", "least_direct_gap_eV": 2.19, "sizes_of_the_largest_moments_within_atomic_spheres_μB": {"Mn": 2.31}}, "structure": {"cell": {"a": 6.458, "b": 7.875, "c": 6.728, "beta": 115.14}, "sites": [["Mn", "4a", 0, 0, 0], ["S", "4e", 0, 0.3281, 0.25], ["O", "4e", 0, 0.9254, 0.25], ["O", "8f", 0.0991, 0.2229, 0.1295], ["O", "8f", 0.1797, 0.4382, 0.4079]], "relaxed_in": "r²SCAN+U (U = 1.7 eV on Mn)", "starting_structure": "a calculated one from the Alexandria database"}, "ground_state": {"method": "r²SCAN+U", "program": "dft", "energy_above_hull_meV_per_atom": 105, "band_gap_eV": 1.0, "magnetic_order": "antiferromagnetic"}, "notes_on_the_results": {"notes": ["The remaining notes are on the crystal's structure and ground state.", "Another structure of this formula, one from the Materials Project in space group P-1, lies 10 meV per atom below the crystal."]}, "run_times": {"this_property": ["HSE06 single point with band energies (28 atoms, 24 k-points, bands at 4 k-points, spin-polarised): 52 s on 16 vCPUs (AMD EPYC)."]}}